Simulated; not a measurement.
{"formula": "CrAs", "space_group": "Cmcm", "property": "relaxed structure and ground state", "method": {"name": "PBE0", "program": "dft", "in_general": "The crystal is relaxed with density functional theory in a plane-wave PAW code, using PBE0, a hybrid functional with a quarter of exact exchange, with spin. DFT starts from a learned potential's guess (PET-MAD or PET-OMat) where that lies near the starting structure, and from the starting structure too where the guess goes far. A few collinear magnetic orders are tried wherever a moment survives, and the relaxation keeps the starting symmetry unless such an order lowers it. All this is at 0 K, for perfectly ordered crystals, without zero-point energy, spin–orbit coupling, a Hubbard U or long-range dispersion forces. Here r²SCAN relaxes each crystal first and searches its magnetic orders. PBE0 then relaxes it again on a coarser k-mesh, and its energy is corrected to the usual mesh by the change that r²SCAN shows between the two. In HSE06, where we tested it, that leaves an error of about 2 meV per atom in an insulator, and up to 20 in a metal. Where both functionals give a crystal no moments and a gap of over 0.15 eV, and r²SCAN shows that the coarser mesh displaces its structure, that is corrected in the same way."}, "caution": "Some of these results are doubtful; see the notes after them.", "values": {"volume_Å3_per_atom": 16.98, "density_g_per_cm3": 6.21, "formation_energy_eV_per_atom": -0.405, "band_gap_eV": 0.0, "magnetic_order": "antiferromagnetic", "net_spin_moment_μB_per_formula_unit": 0.0, "largest_atomic_spin_moment_μB": 3.08}, "structure": {"cell": {"a": 3.754, "b": 6.547, "c": 5.527}, "sites": [["Cr", "4a", 0, 0, 0], ["As", "4c", 0, 0.3323, 0.25]], "relaxed_in": "PBE0", "starting_structure": "a measured one from the Crystallography Open Database", "before_relaxation": {"space_group": "Pnma", "cell": {"a": 5.741, "b": 3.486, "c": 6.222}, "sites": [["Cr", "4c", 0.01, 0.25, 0.19], ["As", "4c", 0.2, 0.25, 0.58]]}}, "measured": ["The calculation began from the structure of COD 9008929 (Wyckoff, Crystal Structures, volume 1, 1963)."], "notes_on_the_results": {"notes": ["Relaxed CrAs: space group Cmcm, which is within 0.1 Å of space group P6_3/mmc, 4 atoms in the primitive cell, 16.98 Å³ per atom, 6.21 g/cm³", "The crystal began in space group Pnma with 8 atoms in the primitive cell, and ended within 0.03 Å of this higher symmetry.", "Neighbours: Cr has 6 As at 2.58 Å and 2 Cr at 2.76 Å [CrAs₆ octahedron, angles 86 to 94°]. As has 6 Cr at 2.58 Å.", "Formation energy: −0.405 eV per atom, from antiferromagnetic bcc Cr (space group Im-3m) and grey As (space group R-3m).", "Magnetism: undecided, since PBE0 can't rank its best parallel and opposed orders. The results here are for the one that is antiferromagnetic, with no net moment. Spins are opposed in all of the Cr–Cr pairs at 2.76 Å and in none at 3.75 Å. The spins form alternating (001) layers, 2.8 Å apart. The moments within atomic spheres, whose radii are about 0.4 of each atom's shortest bond and so grow with it, are Cr ±3.08 μB. r²SCAN searched the magnetic orders from 26 collinear starts, and its best with opposed spins was then relaxed in PBE0, as were parallel spins. In PBE0 it lies 31 meV per Cr below them, give or take 40 on these k-meshes, which is too little to rank them. The order that can't be ranked against this one has a net moment. So that difference isn't given as the energy between orders. In r²SCAN itself, the best order with opposed spins lies 25 meV per Cr below parallel spins.", "PBE0 began from r²SCAN's result, and ran on a coarser k-mesh. r²SCAN makes this crystal a metal, unlike PBE0, so it can't correct the energy for that mesh, which may leave it off by a few meV per atom.", "r²SCAN had relaxed the crystal to 16.71 Å³ per atom.", "The first relaxation, in r²SCAN, raised the symmetry, so PBE0 was also started from the starting structure. That start ended within 20 meV per atom of the first, which is too near to rank them on these k-meshes. The first one's result is given.", "Band gap (PBE0): none, as the valence and conduction bands overlap, by at least 0.86 eV. The run keeps the crystal's symmetry, so it would miss a gap that needs orbitals or charges to order."]}, "run_times": {"this_calculation": ["r²SCAN single point, 34 runs (8 atoms): from 8 s (90 k-points, spin-polarised) to 34 s (240 k-points, spin-polarised, light settings) on 4 vCPUs, summing to 8.8 min.", "r²SCAN single point, 31 runs (spin-polarised): from 6 s (16 atoms, 120 k-points, light settings) to 51 s (16 atoms, 5×5×5 k-mesh, light settings) on 16 vCPUs, summing to 8.5 min.", "r²SCAN relaxation, 12 runs (spin-polarised): from 18 s (8 atoms, 300 k-points, 5 steps) to 54 s (16 atoms, 160 k-points, 6 steps) on 16 vCPUs, summing to 5.5 min.", "PBE0 single point (8 atoms, 108 k-points, spin-polarised): 4.5 min on 16 vCPUs (Intel Xeon).", "PBE0 single point, 9 runs (spin-polarised): from 2.5 min (4 atoms, 245 k-points) to 6.9 min (8 atoms, 108 k-points) on 16 vCPUs, summing to 36 min.", "PBE0 relaxation (8 atoms, 108 k-points, spin-polarised, 5 steps): 1.8 min on 16 vCPUs (AMD EPYC).", "PBE0 relaxation, 4 runs (8 atoms, 108 k-points, spin-polarised): from 4.6 min (3 steps) to 38 min (7 steps) on 16 vCPUs, summing to 83 min.", "r²SCAN single point with band energies (4 atoms, 3,240 k-points, bands at 809 k-points, spin-polarised): 31 s on 16 vCPUs (Intel Xeon).", "Together these used 38 vCPU-hours."]}}